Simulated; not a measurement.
{"formula": "Ba2SnTe3", "space_group": "P-3m1", "property": "band gap", "method": {"name": "HSE06, without phonons or spin–orbit coupling, but for the values that name the coupling", "program": "dft", "known_error": "In our tests on 150 semiconductors to which it gave 1 to 4 eV, HSE06 missed the measured gap by 0.3 eV on average, and was up to about 1 eV too narrow in ionic ones."}, "notes": ["HSE06's band edges were sought on its k-mesh, at points where the ground state's bands lie at or near their edges, and where its own levels pointed to a narrower gap. So a place that symmetry doesn't fix is usually taken from those bands, and is only rough.", "The change that spin–orbit coupling makes to the gap is from HSE06 made self-consistent with it.", "In our tests on 16 gaps under 4 eV, HSE06 with the coupling was 0.2 eV narrower than measured on average, and it can be 1 eV narrower in an ionic crystal.", "Coordinates of k are in the reciprocal axes of the conventional cell."], "values": {"band_gap_eV": 1.91, "gap_type": "indirect", "valence_top_at": "near k = (0, 0.15, 0.18)", "conduction_bottom_at": "A", "least_direct_gap_eV": 1.95, "least_direct_gap_at": "A", "band_gap_with_spin_orbit_eV": 1.73, "gap_type_with_spin_orbit": "direct, or nearly so", "least_direct_gap_with_spin_orbit_eV": 1.73}, "structure": {"cell": {"a": 4.808, "c": 11.817}, "sites": [["Ba", "2d", "1/3", "2/3", 0.3235], ["Sn", "1a", 0, 0, 0], ["Te", "1b", 0, 0, 0.5], ["Te", "2d", "1/3", "2/3", 0.8535]], "relaxed_in": "r²SCAN+rVV10", "starting_structure": "a calculated one from the Open Quantum Materials Database"}, "ground_state": {"method": "r²SCAN+rVV10", "program": "dft", "energy_above_hull_meV_per_atom": 55, "band_gap_eV": 1.64, "band_gap_with_spin_orbit_eV": 1.48, "magnetic_order": "none"}, "notes_on_the_results": {"notes": ["At their nearest, the two edges' k-points lie 0.29 Å⁻¹ apart."]}, "run_times": {"this_property": ["HSE06 single point with band energies, 2 runs (6 atoms): 16 s (36 k-points, bands at 2 k-points) and 21 s (50 k-points, bands at 6 k-points) on 16 vCPUs (AMD EPYC).", "HSE06+SOC single point with band energies (6 atoms, 36 k-points, bands at 2 k-points): 2.1 min on 16 vCPUs (AMD EPYC).", "Together these used 43 vCPU-minutes."]}}